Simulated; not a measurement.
{"formula": "Y2AgSe", "space_group": "R-3m", "property": "plasma frequency and Fermi velocity", "method": {"name": "r²SCAN+rVV10", "program": "The DFT code and BoltzTraP2 26.3.1", "known_error": "In our tests on 28 metals, its plasma frequencies missed the measured ones by 13% in the median and were mostly too high, most of all in the magnets Fe and FeSn, at 1.7 and 2.6 times the measured."}, "notes": ["BoltzTraP2 interpolated the bands from 598 irreducible k-points. The sums over the Fermi surface are at 300 K, without spin–orbit coupling. The plasma frequency is Drude's, unscreened. All electrons are taken to have one mean free path λ, which isn't calculated. Correlations that make electrons heavier are left out."], "caution": "The crystal's structure or ground state is in some doubt; see the notes after the results.", "structure": {"cell": {"a": 3.973, "c": 21.914}, "sites": [["Y", "6c", 0, 0, 0.247], ["Ag", "3a", 0, 0, 0], ["Se", "3b", 0, 0, 0.5]], "relaxed_in": "r²SCAN+rVV10", "starting_structure": "a calculated one from the Alexandria database"}, "values": {"plasma_frequency_eV": 3.25, "rms_fermi_velocity_1e5_m_per_s": 4.04, "resistivity_times_mean_free_path_1e-16_ohm_m2": 20.4, "lowest_plasma_frequency_eV": 3.04, "highest_plasma_frequency_eV": 3.36, "resistivity_times_mean_free_path_along_best_axis_1e-16_ohm_m2": 18.8, "resistivity_times_mean_free_path_along_worst_axis_1e-16_ohm_m2": 24.7}, "ground_state": {"method": "r²SCAN+rVV10", "program": "dft", "energy_above_hull_meV_per_atom": 93, "magnetic_order": "none"}, "notes_on_the_results": {"notes": ["The plasma frequency is 3.36 eV in the ab plane and 3.04 along c, with a root mean square of 3.25. On their own k-mesh, these sums have 0.62 states per eV and atom at the Fermi level.", "The resistivity times λ is 18.8 × 10⁻¹⁶ Ω m² in the ab plane and 24.7 along c, with a harmonic mean of 20.4.", "The remaining notes are on the crystal's structure and ground state.", "The crystal lies 93 meV per atom above another structure of this formula, one from Alexandria in space group Cmcm."]}, "run_times": {"this_property": ["r²SCAN+rVV10 single point with band energies, 4 runs (4 atoms, 500 k-points): from 10 s (bands at 98 k-points) to 16 s (bands at 320 k-points) on 4 vCPUs, summing to 49 s.", "r²SCAN+rVV10 single point with band energies (4 atoms, 500 k-points, bands at 598 k-points): 9 s on 16 vCPUs (Intel Xeon).", "BoltzTraP2, band interpolation and Boltzmann transport, 3 runs (4 atoms, 3 bands): from 5 s (264 irreducible k-points) to 7 s (598 irreducible k-points) on 4 vCPUs (AMD EPYC), summing to 18 s.", "Together these used 6.9 vCPU-minutes."]}}